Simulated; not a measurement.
{"formula": "Na2PdPtO4", "space_group": "P2/m", "property": "band gap", "method": {"name": "HSE06, without phonons or spin–orbit coupling, but for the values that name the coupling", "program": "dft", "known_error": "We have no test on such crystals, and in our tests on nine compounds of Pd, Pt or Ir without moments, none an oxide, fluoride or chloride, HSE06 missed the measured gap by 0.3 eV on average, either way."}, "notes": ["If this gap lies between the filled and the empty d levels of Pd and Pt, excitations within that shell can absorb light far below it.", "HSE06's band edges were sought on its k-mesh, at points where the ground state's bands lie at or near their edges, and where its own levels pointed to a narrower gap. So a place that symmetry doesn't fix is usually taken from those bands, and is only rough.", "The change that spin–orbit coupling makes to the gap is from HSE06 made self-consistent with it.", "Coordinates of k are in the reciprocal axes of the conventional cell."], "structure": {"cell": {"a": 5.859, "b": 3.043, "c": 5.995, "beta": 116.22}, "sites": [["Na", "1a", 0, 0, 0], ["Na", "1h", 0.5, 0.5, 0.5], ["Pd", "1c", 0, 0, 0.5], ["Pt", "1e", 0.5, 0.5, 0], ["O", "2m", 0.431, 0, 0.1861], ["O", "2n", 0.1237, 0.5, 0.754]], "relaxed_in": "r²SCAN", "starting_structure": "a calculated one from the Alexandria database"}, "values": {"band_gap_eV": 2.76, "gap_type": "indirect", "valence_top_at": "near k = (0.5, 0, −0.29)", "conduction_bottom_at": "near k = (0, 0.31, 0.5)", "least_direct_gap_eV": 3.05, "least_direct_gap_at": "zone-boundary point k = (0, 0.5, 0.5)", "band_gap_with_spin_orbit_eV": 2.76, "least_direct_gap_with_spin_orbit_eV": 3.04}, "ground_state": {"method": "r²SCAN", "program": "dft", "energy_above_hull_meV_per_atom": 32, "band_gap_eV": 1.27, "band_gap_with_spin_orbit_eV": 1.26, "magnetic_order": "none"}, "run_times": {"this_property": ["HSE06 single point with band energies, 2 runs (8 atoms): 7 s (48 k-points, bands at 2 k-points) and 14 s (150 k-points, bands at 9 k-points) on 16 vCPUs (Intel Xeon).", "HSE06+SOC single point with band energies (8 atoms, 48 k-points, bands at 2 k-points): 59 s on 16 vCPUs (Intel Xeon).", "Together these used 21 vCPU-minutes."]}}